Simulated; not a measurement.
{"formula": "NiSeCl", "space_group": "Pmmn", "property": "band gap", "method": {"name": "HSE06, without phonons or spin–orbit coupling", "program": "dft", "known_error": "In our tests HSE06 left no gap in two magnets that are measured to have one of about 1 eV or more."}, "notes": ["The calculation keeps the crystal's symmetry, so it could miss a gap that needs orbitals or charges to order, or atoms to pair.", "The remaining notes are on the crystal's structure and ground state.", "Without a U, r²SCAN+rVV10 can turn an insulating oxide or halide with moments into a metal.", "r²SCAN+rVV10 can give a metal moments that are too large, or that the real one lacks, and can choose the wrong order."], "values": {"band_gap_eV": 0.0, "sizes_of_the_largest_moments_within_atomic_spheres_μB": {"Ni": 0.94}}, "structure": {"origin_choice": 2, "cell": {"a": 3.309, "b": 5.08, "c": 6.843}, "sites": [["Ni", "2a", 0.25, 0.25, 0.1359], ["Se", "2b", 0.25, 0.75, 0.104], ["Cl", "2b", 0.25, 0.75, 0.6385]], "relaxed_in": "r²SCAN+rVV10", "starting_structure": "a calculated one, made by putting other elements into a structure from the Materials Project or the Crystallography Open Database and relaxing it with the learned potential PET-OMat"}, "ground_state": {"method": "r²SCAN+rVV10", "program": "dft", "energy_above_hull_meV_per_atom": 117, "band_gap_eV": 0.0, "magnetic_order": "antiferromagnetic"}, "run_times": {"this_property": ["HSE06 single point with band energies, 2 runs (12 atoms, 64 k-points, bands at 6 k-points, spin-polarised): 47 s to 2.1 min each on 16 vCPUs.", "PBEsol+U single point, 2 runs (12 atoms, 3×3×3 k-mesh, spin-polarised): 11 to 13 s each on 4 vCPUs (Intel Xeon).", "PBEsol+U search for the lowest filling of the orbitals (12 atoms, 3×3×3 k-mesh, spin-polarised, light settings): 84 s on 4 vCPUs (Intel Xeon).", "Together these used 54 vCPU-minutes."]}}